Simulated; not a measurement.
{"formula": "Rb2KHgF6", "space_group": "P-1", "property": "refractive index and optical absorption", "method": {"name": "r²SCAN by independent particles, moved to HSE06's gap, without excitons, local fields, phonons or spin–orbit coupling", "program": "dft", "known_error": "We have no test on magnets, and in our tests on 54 other crystals with direct gaps over 1.2 eV, it missed the refractive index measured below the gap by 3% on average."}, "notes": ["The onsets share the error of HSE06's gap. We have no test on such magnets, and in our tests on 44 magnetic insulators of 3d metals HSE06 missed the measured gap by 0.7 eV on average.", "Coordinates of k are in the reciprocal axes of the conventional cell.", "The remaining notes are on the crystal's structure and ground state.", "r²SCAN can choose the wrong magnetic order, or give one to a crystal that really has none."], "caution": "Some of these results are doubtful; see the notes after them.", "values": {"refractive_index_at_long_wavelengths": 1.57, "electronic_permittivity": 2.47, "refractive_index_at_589_nm": 1.58, "refractive_index_at_589_nm_by_polarisation": {"nearly perpendicular to the ac plane": 1.45, "at 30° from a": 1.64, "at 31° from c": 1.65}, "birefringence_at_long_wavelengths": 0.161, "birefringence_at_589_nm": 0.197, "abbe_number": null, "onset_of_direct_absorption_at_1_per_μm_eV": 1.72, "onset_above_band_gap_eV": 0.09, "onset_of_direct_absorption_at_10_per_μm_eV": 3.97, "direct_absorption_at_589_nm_per_μm": 0, "efficiency_of_an_ideal_solar_cell_0.5_μm_thick_by_direct_absorption_percent": 9.9}, "structure": {"cell": {"a": 6.132, "b": 6.556, "c": 6.391, "alpha": 118.38, "beta": 90.68, "gamma": 117.25}, "sites": [["Rb", "2i", 0.2516, 0.5004, 0.7345], ["K", "1a", 0, 0, 0], ["Hg", "1f", 0.5, 0, 0.5], ["F", "2i", 0.1883, -0.0125, 0.35], ["F", "2i", 0.2574, 0.5172, 0.2911], ["F", "2i", 0.3687, 0.0243, 0.807]], "relaxed_in": "r²SCAN", "starting_structure": "a calculated one from the Alexandria database"}, "ground_state": {"method": "r²SCAN", "program": "dft", "energy_above_hull_meV_per_atom": 0, "magnetic_order": "ferromagnetic", "kind_of_order_is_decided_in_this_method": false}, "notes_on_the_results": {"notes": ["Every transition is moved up by 1.22 eV, which makes the least direct gap 1.68 eV, as in HSE06. The band gap in HSE06 is 1.62 eV, and without phonons nothing is absorbed between the two.", "The transition across r²SCAN's least direct gap, at a point near k = (0.01, 0.23, 0.01), is forbidden or nearly so: its Kane energy 2|p|²/m is under 0.01 eV. The first transition at that point whose mean Kane energy is 1 eV or more lies 2.99 eV higher.", "The polarisations' onsets lie close together: their spread, from where one reaches 1 per μm to where all do, is 0.02 eV.", "Up to 9 eV, the mean ε₂, smoothed by 0.1 eV, has 5 peaks, of which the lowest in energy and the most prominent are 0.23 at 1.8 eV, 1.3 at 4.1 eV, 5.4 at 4.9 eV and 0.93 at 7.9 eV.", "The mean index rises by 0.0782 from 656 to 486 nm, for an Abbe number of 7.4, which doesn't count, since the crystal absorbs at or near those wavelengths.", "Sunlight (AM1.5G) offers 24.7 mA/cm² above the band gap of 1.62 eV, of which a film 500 nm thick on a mirror, with no reflection at its front, absorbs 8.3 by direct transitions. With only the radiative loss of a perfect absorber with that gap, a film's efficiency would be 9.9%. That is as uncertain as the absorption near the edge.", "The shift exceeds the gap that it corrects, so the strength of the absorption near the edge is uncertain. Where that absorption is strong, the index is uncertain too, even at long wavelengths. In a magnet one shift for all transitions is crude, and those within an ion's own shell, which colour many such crystals, are missing. If p, d or f levels of Hg form a band edge, spin–orbit coupling mixes them, which can brighten a weak or forbidden transition, though not one that parity forbids.", "The remaining notes are on the crystal's structure and ground state.", "The magnetic order is undecided, since the lowest states are too close to rank with confidence.", "The gap depends on the order: in r²SCAN and on the same k-points, another state, with opposed spins and no net moment, has a gap that is 0.13 eV wider.", "In r²SCAN, a gap as narrow as this crystal's is often half the real one, or less."]}, "run_times": {"this_property": ["HSE06 single point with band energies (10 atoms, 48 k-points, bands at 7 k-points, spin-polarised): 40 s on 16 vCPUs (Intel Xeon).", "r²SCAN single point with independent-particle optics (10 atoms, 6×6×6 k-mesh, 83 bands, k·p interpolation between the k-points, spin-polarised): 48 s on 16 vCPUs (Intel Xeon).", "r²SCAN single point with independent-particle optics (10 atoms, 6×6×6 k-mesh, 1 k-point for the optics, 13 empty bands, spin-polarised): 17 s on 16 vCPUs (AMD EPYC).", "Together these used 28 vCPU-minutes."]}}